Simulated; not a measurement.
{"property": "core-level binding energies and their shifts (XPS)", "molecule": "HI", "molecule_name": "hydrogen iodide", "structure_from": "One conformer of a single free molecule, which r²SCAN+rVV10 in our DFT code relaxed from the learned potential OrbMol's. Some such vapours are largely dimers, and some of these compounds may never have been made.", "series": ["Core levels of the hydrogen halides, as free molecules, changing the halogen"], "definition": "A binding energy is the energy that takes one electron out of that atom's core shell, with the other electrons relaxed and the nuclei held, as in the main line of an X-ray photoelectron spectrum (XPS). It counts from the vacuum level. A shift is this line less the other, so that a positive one is a higher binding energy. Its initial-state part is the change in the depth of the shell's Kohn–Sham level without a hole, and its final-state part is the rest, which is negative where the hole is better screened. Satellites, multiplets and vibrations are left out.", "method": "Plane-wave PAW DFT in VASP 6.6.1, in r²SCAN, HSE06, RPBE and PBEsol, all on that one structure, with a cutoff of 450 eV, real-space projectors, Gaussian smearing of 0.05 eV and a cube 12 Å wide, with the Coulomb kernel cut off. The PAW files are I and H. Each energy is the difference of two self-consistent total energies, with and without the hole (ΔSCF). The hole is spherical and has no spin, and the rest of the core is frozen. The runs have no spin. The electron leaves the molecule. With a hole the bands' fillings are held, with few or no empty bands, so VASP's warnings of too few bands and of their order are expected. The energy is minimised until a step gains under 3 meV, or for at most 40 steps (twice, if those still gain over 30), in PBEsol from the ground state's orbitals, and then in each other functional from the last one's. That aims at the state which grows out of the ground state, though where the hole pulls an empty level down, electrons can drift into it. Charges are Bader's, from critic2, and count the hole's own. They're only a rough guide to a shift, since a hole makes its atom's basin swell, and the border between two atoms of one element moves easily.", "scale": "The calculation gives only differences, so each functional is made to match one measured line of each element, which no shift depends on: I 3d5/2 at 627.56 eV in HI gas (as given by Beach, 1985).", "known_errors": "Our lab check was on free molecules. r²SCAN missed 90 measured shifts between two gases or two atoms of one by 0.14 eV on average, or 7% of their mean size (HSE06 by 0.16 eV, RPBE by 0.21 eV and PBEsol by 0.17 eV), and by 0.8 at most, and had the right sign in 86 of the 86 of 0.2 eV or more. That met our own marks. On the molecules by which we chose the PAW files, r²SCAN's shifts differed on average from those of all-electron PySCF, whose whole core relaxes, by 0.05 eV for I (1%; 3 molecules; 0.32 eV in the final-state part alone). A line also depends on its structure: bonds 0.02 Å shorter moved one molecule's Hf 4f by 0.22 eV.", "second_code": "PySCF's runs here only serve as the reference for other gases' shifts.", "lines": [{"line": "I 3d5/2", "atom": "I1", "which_is": "I bonded to H", "atoms_like_it_with_itself": 1, "bond_lengths_ang": {"H": [1.61]}, "binding_energy_eV": {"r²SCAN": 627.56, "HSE06": 627.56, "RPBE": 627.56, "PBEsol": 627.56}, "in_r²SCAN": {"bader_charge_without_and_with_the_hole_e": [0.04, 0.66]}}], "structure": {"about": "In Å. The atoms with lines are numbered.", "atoms": ["I1 0.00 0.00 0.00", "H -1.60 -0.23 0.06"]}, "run_times": ["a molecule's ground state and core hole in PySCF, in r²SCAN (2 atoms): 15 s on 16 vCPUs (AMD EPYC)."]}